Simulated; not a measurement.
{"material": "amorphous Si₇₆Na₂₄ oxide", "family": "silicate glasses and oxynitrides", "design": {"base": "Si", "second": "Na", "second_percent": 24, "third": null, "third_percent": 0, "fourth": null, "fourth_percent": 0, "nitrogen": 0}, "nominal_atomic_percent": {"Na": 9.09, "O": 62.12, "Si": 28.79}, "method": "One cell of this glass, which learned potentials quenched from the melt and DFT then relaxed. One cell's values scatter about the glass's. Springs kept the hot anions from pairing. So fast a quench leaves more disorder than a real glass has, and the composition may really crystallise or unmix. VASP then calculated the cells in r²SCAN+rVV10 at one k-point, without spin. A cell counts as relaxed if no force is over 0.15 eV/Å. A learned potential proposes how the ions follow a strain or a field, and directions in which it slides are pinned. That can leave one cell's modulus a fifth too high. The moduli are Voigt's averages, an upper bound. Neighbours are counted within 1.32 times the cation's usual distance to its three nearest anions, and their means are over the cations. The mean bond length averages each kind of bond's median. The formation energy is from the elements' crystals and molecules, whose runs had their own cutoff and k-meshes, with no correction. The electrons' responses are plain r²SCAN's. The spectrum is of independent electrons on a finer mesh, with the empty bands raised by HSE06's shift. Tauc's line is fitted where α is 30,000 to 200,000 per cm, and no gap is given where it ends well below the cells' lowest transitions. The index is at 633 nm, from ε∞ in a finite field, with that spectrum's dispersion.", "check_against_measurements": {"summary": "Against measurements on dense films and bulk glasses of oxides and oxynitrides, this method's mean error, and its root-mean-square error in a change, were: density 1% low and 5% (45 cases); Young's modulus 18% low and 21% (29 cases); index 1% high and 3% (34 cases); dielectric constant κ 3% low and 37% (76 cases); Tauc gap 13% low and 23% (31 cases, and 1 with no value). Over amorphous materials of all sorts, they were 1% high and 2% for 50 bond lengths, and 1% high and 13% for 53 coordination numbers. No formation energy or thermal conductivity was compared.", "properties": {"density": {"bar": "met", "least_change_taken_as_resolved": "12%"}, "Young's modulus": {"bar": "missed, with an error in a change of 21% (23% among films), against a bar of 11% and 64% for predicting no change", "least_change_taken_as_resolved": "26%"}, "refractive index": {"bar": "missed, with an error in a change of 4.1% among films, against a bar of 3.5% and 19% for predicting no change", "least_change_taken_as_resolved": "7%"}, "dielectric constant κ": {"bar": "missed, with an error in a change of 37% (45% among films), against a bar of 15% and 90% for predicting no change", "least_change_taken_as_resolved": "45%"}, "Tauc gap": {"bar": "missed, with an error in a change of 23%, against a bar of 9% and 39% for predicting no change", "least_change_taken_as_resolved": "26%"}, "mean bond length": {"bar": "missed, with an error in a change of 2.7% among films, against a bar of 2% and 22% for predicting no change", "least_change_taken_as_resolved": "4%"}, "mean coordination number": {"bar": "missed, with an error in a change of 13% (15% among films), against a bar of 10% and 69% for predicting no change", "least_change_taken_as_resolved": "17%"}}}, "atoms_in_the_cell": {"Na": 8, "O": 62, "Si": 29}, "density_g_per_cm3": 2.372, "youngs_modulus_gpa": 61.58, "mean_coordination": 4.216, "mean_bond_length_angstrom": 1.826, "formation_energy_ev_per_atom": -2.88, "static_dielectric_constant": 4.977, "refractive_index": 1.495, "tauc_gap_ev": 6.463, "bulk_modulus_gpa": 32.35, "shear_modulus_gpa": 26.033, "electronic_dielectric_constant": 2.207, "hse06_gap_between_levels_at_gamma_ev": 4.677, "failures": [], "structure_from_the_learned_potential": {"cubic_cell_side_angstrom": 11.229, "positions_angstrom": {"Na": [[4.532, 6.858, 3.682], [8.839, 0.921, 10.061], [7.308, 6.113, 10.063], [7.962, 9.009, 10.012], [2.4, 4.783, 6.117], [1.257, 0.584, 3.453], [1.391, 4.617, 10.175], [1.579, 8.598, 5.293]], "O": [[8.789, 3.749, 7.454], [4.039, 9.894, 4.256], [7.407, 1.272, 4.028], [7.392, 9.304, 1.167], [0.888, 4.595, 1.535], [9.862, 8.6, 2.087], [6.39, 2.503, 1.97], [2.13, 2.552, 2.909], [10.186, 9.551, 6.358], [6.769, 6.873, 4.864], [3.798, 9.217, 6.759], [3.497, 4.421, 1.495], [0.7, 7.124, 2.305], [10.579, 7.499, 7.936], [6.119, 7.845, 10.806], [3.963, 2.728, 6.659], [5.397, 8.683, 2.402], [9.004, 5.283, 5.084], [9.233, 10.984, 1.15], [11.15, 2.834, 7.94], [4.518, 2.498, 9.224], [8.91, 2.245, 0.99], [3.125, 6.181, 10.839], [1.961, 2.735, 0.184], [6.566, 2.205, 6.793], [6.516, 4.159, 8.584], [9.713, 5.535, 2.186], [2.24, 1.536, 8.27], [10.494, 5.114, 9.076], [0.731, 9.571, 3.542], [11.079, 4.923, 6.532], [3.29, 10.042, 1.737], [8.473, 10.195, 3.572], [3.32, 6.834, 5.786], [9.346, 7.187, 10.251], [7.321, 4.849, 3.281], [9.888, 1.17, 3.324], [7.529, 6.983, 1.813], [5.569, 7.323, 7.223], [6.226, 9.316, 5.676], [6.719, 4.569, 5.957], [8.856, 10.818, 8.361], [8.195, 7.819, 6.815], [0.908, 6.98, 9.911], [0.184, 1.31, 9.927], [0.04, 0.325, 7.414], [5.09, 6.473, 1.484], [0.849, 9.346, 0.927], [6.823, 2.528, 10.607], [5.223, 4.627, 10.748], [5.15, 2.252, 4.395], [7.733, 4.531, 0.773], [9.162, 0.534, 5.789], [0.282, 5.234, 4.027], [10.53, 7.279, 5.398], [3.134, 7.319, 8.439], [4.917, 0.309, 6.16], [0.162, 1.216, 1.262], [2.819, 8.811, 10.572], [2.57, 4.189, 8.327], [5.376, 0.2, 2.64], [2.183, 0.106, 11.079]], "Si": [[4.269, 5.492, 0.545], [8.109, 5.538, 2.003], [2.302, 9.843, 0.471], [6.039, 1.548, 3.23], [0.635, 1.465, 8.357], [8.743, 0.413, 4.25], [10.579, 6.776, 9.398], [7.441, 2.943, 0.837], [8.677, 9.674, 2.016], [0.241, 8.716, 2.317], [4.747, 10.013, 5.721], [3.924, 7.578, 7.053], [0.081, 5.648, 2.442], [6.28, 7.894, 1.156], [5.69, 3.428, 9.796], [9.808, 8.046, 6.654], [2.156, 3.506, 1.688], [9.858, 1.125, 1.707], [6.699, 7.851, 6.18], [7.19, 3.643, 7.196], [1.174, 1.336, 11.227], [9.766, 10.947, 7.09], [10.333, 4.178, 7.771], [3.282, 2.811, 8.17], [5.167, 1.888, 5.985], [4.575, 10.017, 2.704], [7.439, 5.392, 4.781], [10.538, 5.675, 5.215], [2.505, 7.364, 9.924]]}}, "structure_relaxed_by_dft": {"cubic_cell_side_angstrom": 11.169, "positions_angstrom": {"Na": [[4.469, 6.772, 3.656], [8.791, 0.963, 10.01], [7.212, 6.125, 9.938], [7.915, 9.023, 9.98], [2.349, 4.727, 6.119], [1.284, 0.571, 3.482], [1.339, 4.575, 10.179], [1.607, 8.49, 5.264]], "O": [[8.723, 3.754, 7.385], [4.013, 9.82, 4.252], [7.375, 1.334, 3.984], [7.347, 9.294, 1.168], [0.926, 4.556, 1.503], [9.803, 8.549, 2.124], [6.329, 2.507, 1.909], [2.151, 2.538, 2.951], [10.039, 9.508, 6.299], [6.725, 6.864, 4.781], [3.769, 9.141, 6.751], [3.533, 4.396, 1.563], [0.73, 7.088, 2.279], [10.55, 7.461, 7.888], [6.055, 7.843, 10.729], [3.912, 2.759, 6.617], [5.375, 8.629, 2.402], [8.959, 5.279, 5.025], [9.226, 10.935, 1.174], [11.045, 2.771, 7.852], [4.492, 2.451, 9.168], [8.882, 2.255, 1.003], [3.106, 6.114, 10.819], [2.04, 2.706, 0.209], [6.514, 2.195, 6.732], [6.446, 4.159, 8.503], [9.693, 5.492, 2.119], [2.223, 1.493, 8.199], [10.428, 5.072, 9.029], [0.753, 9.518, 3.546], [11.032, 4.886, 6.485], [3.268, 9.985, 1.733], [8.414, 10.175, 3.585], [3.276, 6.769, 5.745], [9.272, 7.162, 10.196], [7.297, 4.818, 3.206], [9.868, 1.191, 3.346], [7.526, 6.976, 1.774], [5.537, 7.231, 7.165], [6.204, 9.286, 5.698], [6.662, 4.563, 5.876], [8.744, 10.752, 8.349], [8.156, 7.692, 6.774], [0.894, 6.921, 9.886], [0.188, 1.356, 9.899], [0.014, 0.253, 7.433], [5.113, 6.433, 1.479], [0.823, 9.319, 0.921], [6.828, 2.498, 10.502], [5.2, 4.569, 10.7], [5.094, 2.273, 4.351], [7.708, 4.527, 0.7], [9.081, 0.589, 5.803], [0.302, 5.181, 3.982], [10.519, 7.246, 5.353], [3.12, 7.22, 8.405], [4.825, 0.326, 6.133], [0.206, 1.238, 1.286], [2.809, 8.74, 10.519], [2.501, 4.146, 8.337], [5.349, 0.204, 2.634], [2.184, 0.094, 10.985]], "Si": [[4.274, 5.444, 0.567], [8.089, 5.523, 1.936], [2.289, 9.782, 0.462], [5.995, 1.574, 3.192], [0.62, 1.433, 8.315], [8.694, 0.458, 4.256], [10.511, 6.736, 9.352], [7.411, 2.94, 0.802], [8.629, 9.64, 2.032], [0.247, 8.674, 2.319], [4.71, 9.959, 5.721], [3.895, 7.498, 7.018], [0.111, 5.609, 2.402], [6.252, 7.869, 1.139], [5.665, 3.391, 9.722], [9.76, 7.987, 6.608], [2.196, 3.474, 1.715], [9.84, 1.144, 1.727], [6.665, 7.792, 6.137], [7.131, 3.64, 7.12], [1.203, 1.339, 0.01], [9.66, 10.886, 7.079], [10.272, 4.143, 7.716], [3.243, 2.786, 8.138], [5.103, 1.901, 5.938], [4.55, 9.959, 2.703], [7.398, 5.379, 4.703], [10.5, 5.64, 5.167], [2.494, 7.286, 9.888]]}}, "run_times": ["melt and quench on the learned potential PET-MAD-S 1.6, 3 runs (102 atoms): 3,401 to 3,826 s each on 4 vCPUs (Intel Xeon).", "r²SCAN+rVV10 relaxation in VASP, 6 runs (96 to 102 atoms): 450 to 2,447 s each on 16 vCPUs (AMD EPYC, Intel Xeon).", "r²SCAN response to a field in VASP, 4 runs (99 to 102 atoms): 634 to 1,390 s each on 16 vCPUs (AMD EPYC, Intel Xeon).", "r²SCAN+rVV10 force constants in VASP, 4 runs (99 to 102 atoms): 796 to 1,262 s each on 16 vCPUs (AMD EPYC, Intel Xeon).", "r²SCAN+rVV10 elastic constants in VASP, 6 runs (96 to 102 atoms): 918 to 3,074 s each on 16 vCPUs (AMD EPYC, Intel Xeon).", "HSE06 levels in VASP, 4 runs (99 to 102 atoms): 138 to 212 s each on 16 vCPUs (AMD EPYC, Intel Xeon).", "r²SCAN optical spectrum in VASP, 4 runs (99 to 102 atoms): 340 to 711 s each on 16 vCPUs (AMD EPYC, Intel Xeon).", "melt and quench on the learned potential PET-MAD-S 1.6 (with VASP's single points, to correct its pressure), 3 runs (96 to 99 atoms): 5,493 to 7,212 s each on 4 vCPUs (AMD EPYC).", "r²SCAN response to a field in VASP (again, by damped steps, as the Born charges had missed their sum rule), 3 runs (99 to 102 atoms): 1,076 to 2,211 s each on 16 vCPUs (AMD EPYC, Intel Xeon)."]}